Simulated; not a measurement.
{"formula": "Y2Pd2O5", "space_group": "P4_2/m", "property": "spin–orbit splittings at the band edges", "method": {"name": "r²SCAN with spin–orbit coupling", "program": "dft", "known_error": "In our tests on 11 semiconductors with no atom heavier than tellurium, r²SCAN's split-off energies were typically 5% under the measured ones (in Carrier and Wei, arXiv:cond-mat/0403409), while its gaps are usually too narrow, and its spin splittings have had only one test against measurement (Sakano et al., arXiv:1205.3005)."}, "notes": ["The bands, and so the gap, were made self-consistent with spin–orbit coupling, with no atom moved.", "The crystal has an inversion, which with time reversal keeps every level twofold, so no band's spins are split.", "The remaining notes are on the crystal's structure and ground state.", "In our tests on compounds of Rh, Ir, Pd, Pt or Au with oxygen or a halogen, the gap in r²SCAN was typically 30 to 50% narrower than HSE06's, which may itself be too wide."], "structure": {"cell": {"a": 6.405, "c": 5.465}, "sites": [["Y", "4j", 0.1028, 0.2557, 0], ["Pd", "4j", 0.4046, 0.703, 0], ["O", "2e", 0, 0, 0.25], ["O", "8k", 0.1891, 0.6064, 0.2415]], "relaxed_in": "r²SCAN", "starting_structure": "a guess, made by putting other elements into another crystal's structure, and relaxing or resizing it with learned potentials"}, "values": {"r²SCAN_gap_without_the_coupling_eV": 1.56, "r²SCAN_gap_with_the_coupling_eV": 1.55, "valence_top_at": "X", "conduction_bottom_at": "Γ", "valence_spin_splitting_meV": 0, "valence_spin_splitting_coefficient_α_eV_Å": 0, "conduction_spin_splitting_meV": 0, "conduction_spin_splitting_coefficient_α_eV_Å": 0}, "ground_state": {"method": "r²SCAN", "program": "dft", "energy_above_hull_meV_per_atom": 3, "magnetic_order": "none"}, "notes_on_the_results": {"notes": ["Without the coupling, neither edge is a threefold level that lies clear of the other bands, so no split-off energy is given."]}, "run_times": {"this_property": ["r²SCAN+SOC single point with band energies (18 atoms, 48 k-points, with a search for the band edges over many further k-points): 12 s on 16 vCPUs (AMD EPYC)."]}}